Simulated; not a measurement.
{"formula": "Ni7Pt3", "space_group": "Pmm2", "property": "electric field gradients and quadrupole couplings", "method": {"name": "r²SCAN", "program": "our DFT code", "known_error": "These runs use our DFT code's usual PAW data, as the ground state did."}, "notes": ["The gradients are for atoms at rest. Vzz is the tensor's principal value of largest size. A coupling is the size of eQVzz/h, for the isotope's tabulated quadrupole moment Q (Stone, IAEA, INDC(NDS)-0833, 2021). A site's number counts its element's sites in the structure's order.", "Spin–orbit coupling is left out, which can move the gradients at and beside Pt. In our tests it moved some heavy elements' by next to nothing, and Bi's in Bi₂Se₃ by over half.", "The gradients are those of the magnetic state, whose order, uneven filling of the orbitals or slight distortion can give a site a gradient or an asymmetry that the structure's symmetry forbids. Where it makes a site's atoms differ, the largest is given. An NQR line leaves out the hyperfine field of that order, which would split it.", "The remaining notes are on the crystal's structure and ground state.", "r²SCAN can give a metal moments that are too large, or that the real one lacks, and can choose the wrong order."], "caution": "Some of these results are doubtful; see the notes after them.", "values": {"sites": {"Ni1": {"Vzz_1e21_V_per_m2": -1.33, "asymmetry": 0.18, "isotope": "61Ni", "quadrupole_coupling_size_MHz": 5.2, "highest_NQR_line_MHz": 2.61}, "Ni2": {"Vzz_1e21_V_per_m2": 0.51, "asymmetry": 0.98, "isotope": "61Ni", "quadrupole_coupling_size_MHz": 2.01, "highest_NQR_line_MHz": 1.16}, "Ni3": {"Vzz_1e21_V_per_m2": 1.83, "asymmetry": 0.48, "isotope": "61Ni", "quadrupole_coupling_size_MHz": 7.16, "highest_NQR_line_MHz": 3.71}, "Ni4": {"Vzz_1e21_V_per_m2": 2.86, "asymmetry": 0.28, "isotope": "61Ni", "quadrupole_coupling_size_MHz": 11.2, "highest_NQR_line_MHz": 5.67}, "Ni5": {"Vzz_1e21_V_per_m2": 1.58, "asymmetry": 0.8, "isotope": "61Ni", "quadrupole_coupling_size_MHz": 6.18, "highest_NQR_line_MHz": 3.41}, "Ni6": {"Vzz_1e21_V_per_m2": 2.08, "asymmetry": 0.69, "isotope": "61Ni", "quadrupole_coupling_size_MHz": 8.16, "highest_NQR_line_MHz": 4.4}, "Ni7": {"Vzz_1e21_V_per_m2": -1.52, "asymmetry": 0.11, "isotope": "61Ni", "quadrupole_coupling_size_MHz": 5.96, "highest_NQR_line_MHz": 2.99}, "Pt1": {"Vzz_1e21_V_per_m2": -6.66, "asymmetry": 0.08, "Vzz_axis": "along a (towards a neighbouring Pt)"}, "Pt2": {"Vzz_1e21_V_per_m2": -7.4, "asymmetry": 0.74, "Vzz_axis": "along a (towards a neighbouring Pt)"}, "Pt3": {"Vzz_1e21_V_per_m2": -4.72, "asymmetry": 0.46, "Vzz_axis": "along a (towards a neighbouring Pt)"}}}, "structure": {"cell": {"a": 2.631, "b": 3.492, "c": 13.256}, "sites": [["Ni", "1a", 0, 0, 0], ["Ni", "1a", 0, 0, 0.1804], ["Ni", "1a", 0, 0, 0.3628], ["Ni", "1a", 0, 0, 0.5729], ["Ni", "1d", 0.5, 0.5, 0.0915], ["Ni", "1d", 0.5, 0.5, 0.2729], ["Ni", "1d", 0.5, 0.5, 0.9085], ["Pt", "1a", 0, 0, 0.806], ["Pt", "1d", 0.5, 0.5, 0.4666], ["Pt", "1d", 0.5, 0.5, 0.6781]], "relaxed_in": "r²SCAN", "starting_structure": "a calculated one from the Alexandria database"}, "ground_state": {"method": "r²SCAN", "program": "our DFT code", "energy_above_hull_meV_per_atom": 70, "magnetic_order": "ferromagnetic"}, "notes_on_the_results": {"notes": ["By Löwdin's projections in our DFT code, Pt1's d orbitals hold 9.02 electrons, and dxy + dx²−y² − (dxz + dyz)/2 − dz² is +0.12, with z along the axis of Vzz; Pt2's d orbitals hold 9.04 electrons, and dxy + dx²−y² − (dxz + dyz)/2 − dz² is +0.08, with z along the axis of Vzz; Pt3's d orbitals hold 9.01 electrons, and dxy + dx²−y² − (dxz + dyz)/2 − dz² is +0.12, with z along the axis of Vzz. These counts move charge from anions to cations, so they compare only between sites with like neighbours, and to about 0.03 electron. A positive imbalance makes Vzz more positive, but uneven p orbitals, which aren't counted, often outweigh it.", "The gradient at Pt1, Pt2 and Pt3 is what is left of large parts that cancel.", "The gradient at Ni1, Ni2, Ni3, Ni4, Ni5, Ni6 and Ni7 is less sure than the known error says. In our repeats of gradients over 0.3 × 10²¹ V/m² that passed our other checks, our DFT code's and VASP's sizes differed by over a quarter at 17 of 48 sites of Ni, against 4% of the sites of most other elements.", "At Ni1, Ni2, Ni3, Ni4, Ni5, Ni6 and Ni7, a coarser mesh of k-points may change the gradient by up to a quarter, or by 0.04 × 10²¹ V/m² where it is small.", "We haven't compared a gradient at Pt1, Pt2 and Pt3 with measurement, so the known error doesn't cover it.", "Where the asymmetry is near 1, Vzz's sign and axis say little.", "The remaining notes are on the crystal's structure and ground state.", "Another structure of this formula, one from Alexandria in space group C2/m, lies 65 meV per atom below the crystal."]}, "run_times": {"this_property": ["Our DFT code, r²SCAN single point with electric field gradients (10 atoms, 3,420 k-points, spin-polarised): 3.0 min on 16 vCPUs (Intel Xeon).", "Our DFT code, r²SCAN single point with electric field gradients on a coarser k-mesh as a check (10 atoms, 1,560 k-points, spin-polarised): 3.0 min on 16 vCPUs (Intel Xeon).", "Our DFT code, r²SCAN single point (10 atoms, 704 k-points, spin-polarised): 3.2 min on 16 vCPUs (AMD EPYC).", "Together these used 2.5 vCPU-hours."]}}